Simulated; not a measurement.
{"material": "amorphous SiO₂/largely crystalline HfO₂ with an oxide layer of 50% Nb and 50% Tb", "family": "dipole layers between amorphous silica and largely crystalline hafnia", "design": {"dopant": "Nb", "codopant": "Tb", "share": 50}, "added_cations_1e14_per_cm2": {"Nb": 3.63, "Tb": 3.63}, "method": "Learned potentials made this structure. NEP89 quenched the two films, and PET-MAD relaxed them, and then, with every mass set to 25 u, melted the middle of the stack at 5000 K, held it at 3200 K for 4.5 ps, cooled it to 1400 K in 9 ps and then to 100 K, and relaxed it. r²SCAN in our DFT code at 500 eV (PAW, Γ point, dipole correction) then relaxed it for up to 12 steps, towards 0.12 eV/Å. Atoms tagged 0 stayed where the potentials put them, and those tagged 2 moved as one body. The undoped stacks' and crystalline oxides' values were calculated beforehand in our DFT code, with the same PAW files. A threshold shift is the vacuum step of a blank, which is the same stack with a layer of HfO₂, less this stack's. The learned potential is poor for open 4f shells, so it melted Y in place of Tb, and only the DFT relaxation tells the two apart. There Tb is trivalent, with its 4f electrons held in the core, so their levels are left out of the gap.", "check_against_measurements": "This method missed its check: for six elements, differences between mean shifts were 0.32 V off, where 0.25 was allowed and predicting no change gives 0.44. That supports a large change's direction, and not its size. The other quantities are unchecked. No measured shift was compared for Nb. No measured shift was compared for Tb.", "limits": "There is no silicon channel, gate metal or fixed charge, and the layer was put at the interface by hand. The potentials have no explicit long-range electrostatics. PET-MAD's energies favour large dipoles more than r²SCAN's do, so it probably exaggerates differences between layers. The slab's free faces can set its gap. The melt's height is fixed by an assumed volume for each oxide, which the added thickness mostly repeats.", "note": "This is one small glass. Its step scatters from glass to glass by 0.6 to 1.2 V, depending on the layer, so only the mean of many is a prediction. A state's shares are as our DFT code divides it among the atoms, and another division would give other shares.", "caution": "Some of these results are doubtful; see the notes after them.", "zero_of_the_shifts": "The blank only adds HfO₂ to HfO₂, which should shift nothing, yet its vacuum step lies 0.26 ± 0.05 V from that of the stack with no layer, for an unknown cause. So the zero of these shifts is unsure by about that much, and those from the blank were mostly more negative than the measured ones. This layer's mean shift is negative from the blank and positive from the stack with no layer, so the calculation doesn't show which way it moves a threshold.", "threshold_shift_of_all_cells_V": {"mean": -0.138, "standard_error": 0.072, "cells": 128, "mean_from_the_stack_with_no_layer": 0.127}, "r2SCAN": {"vacuum_step_hafnia_less_silica_eV": -1.08, "slab_gap_eV": 3.209, "highest_filled_state_shares": {"O": 0.94, "Si": 0.0, "Hf": 0.05, "Nb": 0.0, "Tb": 0.01}, "lowest_empty_state_shares": {"O": 0.32, "Si": 0.01, "Hf": 0.06, "Nb": 0.61, "Tb": 0.01}, "threshold_shift_V": -0.848, "largest_force_left_eV_per_angstrom": 0.496, "dopants": {"Nb": {"effective_coordination_number": 4.9, "oxygen_bond_angstrom": 1.949, "share_of_its_oxygens_on_Si": 0.21, "share_of_its_oxygens_on_Hf": 0.58}, "Tb": {"effective_coordination_number": 5.34, "oxygen_bond_angstrom": 2.299, "share_of_its_oxygens_on_Si": 0.38, "share_of_its_oxygens_on_Hf": 0.62}}, "Si_O_Si_bridges": 42, "oxygens_on_one_Si": 12, "O_O_bonds": 0}, "structure_from_the_learned_potentials": {"cell_angstrom": [10.5, 10.5, 29.0], "elements": "O O O O Si O O Si Si Si O O Si O O O O Si Si O O O O O Si Si O Si O O O O O Si Si Si O Si Si Si Si O O O O O O Si O O O O O O O O O O Si Si Si O O Si O O Si O O O Si O O O O O Hf O O Hf O O O O Hf O O O O O O O Hf O Hf O Hf O O Hf O O Hf Hf Hf Hf O Hf Hf O O Hf O O Hf O O O O O O Hf Hf O Hf O O O O O Hf Hf Hf O O Hf O Hf O O Hf O O O O O Nb O Nb O O O Nb O O Nb O O Tb O O Tb O O Tb O Tb O", "tags": "101101000001100010010001011001010111111110001101100101011110111010010001211112222122122111112211122211121112211212122121211121121212222212211222111111111111111111111111", "positions_angstrom": [[1.998, 6.732, 10.468], [8.428, 9.501, 7.158], [1.234, 2.603, 9.377], [0.247, 6.445, 12.907], [6.46, 1.243, 5.682], [8.668, 7.619, 11.614], [7.334, 5.438, 5.398], [0.918, 10.482, 6.196], [5.293, 10.36, 7.926], [8.407, 6.592, 5.857], [3.147, 2.494, 5.765], [7.294, 1.441, 14.216], [7.242, 7.952, 10.968], [2.041, 4.934, 5.735], [6.105, 4.55, 7.648], [6.341, 0.931, 7.274], [5.198, 10.314, 9.514], [0.314, 2.493, 8.008], [7.405, 8.448, 7.854], [1.321, 9.165, 12.485], [0.814, 1.424, 6.918], [8.409, 8.034, 5.026], [5.873, 8.886, 7.465], [4.684, 5.263, 9.809], [0.693, 5.272, 6.602], [5.178, 10.23, 11.109], [5.428, 1.244, 11.65], [3.574, 0.929, 5.81], [9.287, 2.164, 8.402], [5.245, 2.721, 9.416], [3.861, 0.274, 7.286], [3.753, 9.606, 11.583], [2.281, 0.068, 5.298], [0.385, 9.391, 8.944], [0.278, 9.67, 13.752], [9.568, 6.238, 11.805], [6.405, 6.578, 11.297], [0.768, 6.557, 9.447], [9.058, 1.355, 9.798], [4.838, 8.421, 14.984], [2.17, 10.027, 11.353], [7.872, 6.982, 7.349], [10.147, 10.115, 5.247], [5.003, 0.852, 5.012], [6.454, 9.286, 11.64], [10.375, 7.911, 9.231], [0.218, 3.897, 7.267], [6.156, 2.399, 10.733], [1.269, 3.359, 12.198], [9.927, 5.966, 5.832], [1.153, 6.205, 7.83], [6.21, 3.873, 11.474], [7.592, 0.254, 5.021], [0.631, 0.72, 13.907], [3.555, 4.084, 7.775], [7.533, 1.654, 10.275], [0.523, 8.64, 15.021], [4.443, 5.619, 12.537], [1.027, 2.319, 11.002], [6.264, 4.364, 6.016], [5.344, 5.29, 11.264], [9.654, 10.37, 9.434], [10.112, 5.7, 10.351], [4.898, 4.13, 8.689], [9.96, 1.853, 11.044], [6.743, 2.852, 5.567], [3.355, 4.049, 6.15], [8.465, 6.632, 14.982], [0.94, 9.397, 7.4], [4.732, 4.597, 5.461], [8.635, 9.6, 5.549], [7.403, 8.377, 9.451], [4.537, 9.568, 22.173], [7.743, 9.868, 15.872], [5.114, 10.016, 15.358], [1.007, 4.727, 14.779], [4.513, 2.332, 19.175], [7.306, 0.822, 23.933], [2.008, 9.567, 21.967], [0.766, 2.569, 23.555], [7.306, 7.824, 23.944], [0.58, 7.663, 20.028], [7.306, 4.317, 23.939], [4.863, 4.323, 23.981], [10.063, 9.561, 19.868], [4.862, 7.817, 23.984], [4.542, 2.571, 22.168], [5.956, 7.786, 19.955], [6.319, 9.073, 17.874], [8.455, 4.705, 20.29], [10.0, 2.657, 19.037], [5.953, 3.742, 19.478], [6.011, 2.569, 23.562], [9.784, 9.568, 22.176], [1.067, 2.65, 14.159], [2.508, 2.34, 18.379], [2.542, 9.793, 19.802], [4.864, 0.821, 23.984], [7.257, 6.077, 21.984], [6.01, 9.568, 23.565], [7.43, 2.021, 16.999], [7.747, 6.334, 18.431], [7.384, 9.976, 13.997], [0.761, 6.069, 23.558], [1.191, 2.683, 19.849], [6.113, 0.382, 16.963], [8.567, 0.526, 20.405], [3.423, 7.819, 22.453], [6.006, 6.07, 23.565], [0.781, 5.022, 19.388], [6.164, 0.885, 19.148], [8.67, 7.821, 22.466], [3.516, 7.948, 14.219], [7.256, 9.57, 21.98], [6.499, 5.745, 19.885], [4.54, 6.071, 22.165], [10.118, 4.323, 23.986], [3.124, 4.132, 20.316], [2.059, 7.822, 23.931], [10.233, 7.346, 17.432], [9.786, 6.072, 22.172], [2.494, 6.027, 19.772], [7.085, 9.503, 19.77], [3.596, 0.933, 20.376], [3.426, 4.32, 22.45], [8.688, 9.472, 18.446], [0.913, 0.626, 20.224], [2.013, 2.572, 21.967], [0.872, 2.112, 16.23], [2.059, 4.316, 23.924], [4.647, 7.842, 18.233], [3.428, 0.819, 22.45], [8.674, 4.321, 22.464], [10.119, 0.82, 23.984], [9.789, 2.573, 22.172], [0.764, 9.567, 23.557], [8.62, 7.968, 20.419], [8.676, 0.82, 22.462], [2.059, 0.817, 23.921], [1.006, 9.578, 18.342], [9.701, 6.301, 19.389], [2.01, 6.076, 21.971], [10.117, 7.817, 23.988], [7.261, 2.575, 21.978], [8.983, 4.364, 16.14], [2.529, 7.282, 17.65], [9.725, 5.135, 14.551], [2.283, 10.09, 16.26], [7.867, 2.914, 15.348], [6.603, 4.112, 14.856], [8.587, 5.27, 12.715], [2.961, 2.188, 14.832], [1.277, 8.433, 16.846], [3.242, 7.911, 20.311], [4.575, 1.737, 17.215], [2.541, 1.444, 16.472], [6.211, 8.177, 14.034], [3.855, 9.67, 18.368], [8.101, 7.887, 16.813], [1.695, 9.664, 9.862], [9.192, 9.586, 13.384], [7.946, 2.521, 19.407], [9.473, 3.184, 14.091], [5.148, 7.449, 16.28], [2.426, 6.83, 12.63], [2.057, 1.117, 11.434], [6.696, 6.017, 13.787], [4.487, 5.951, 18.998]]}, "structure_after_r2SCAN": {"cell_angstrom": [10.5, 10.5, 29.0], "elements": "O O O O Si O O Si Si Si O O Si O O O O Si Si O O O O O Si Si O Si O O O O O Si Si Si O Si Si Si Si O O O O O O Si O O O O O O O O O O Si Si Si O O Si O O Si O O O Si O O O O O Hf O O Hf O O O O Hf O O O O O O O Hf O Hf O Hf O O Hf O O Hf Hf Hf Hf O Hf Hf O O Hf O O Hf O O O O O O Hf Hf O Hf O O O O O Hf Hf Hf O O Hf O Hf O O Hf O O O O O Nb O Nb O O O Nb O O Nb O O Tb O O Tb O O Tb O Tb O", "tags": "101101000001100010010001011001010111111110001101100101011110111010010001211112222122122111112211122211121112211212122121211121121212222212211222111111111111111111111111", "positions_angstrom": [[2.025, 6.608, 10.487], [8.428, 9.501, 7.158], [1.334, 2.567, 9.28], [0.269, 6.487, 12.734], [6.46, 1.243, 5.682], [8.65, 7.578, 11.614], [7.334, 5.438, 5.398], [0.918, 10.482, 6.196], [5.293, 10.36, 7.926], [8.407, 6.592, 5.857], [3.147, 2.494, 5.765], [7.65, 1.411, 13.907], [7.256, 7.959, 10.932], [2.041, 4.934, 5.735], [6.105, 4.55, 7.648], [6.341, 0.931, 7.274], [5.233, 10.363, 9.504], [0.314, 2.493, 8.008], [7.405, 8.448, 7.854], [1.541, 9.134, 12.452], [0.814, 1.424, 6.918], [8.409, 8.034, 5.026], [5.873, 8.886, 7.465], [4.649, 5.224, 9.837], [0.693, 5.272, 6.602], [5.282, 10.293, 11.09], [5.498, 1.296, 11.646], [3.574, 0.929, 5.81], [9.287, 2.164, 8.402], [5.312, 2.73, 9.408], [3.861, 0.274, 7.286], [3.905, 9.61, 11.587], [2.281, 0.068, 5.298], [0.479, 9.4, 8.97], [0.508, 9.742, 13.65], [9.566, 6.208, 11.686], [6.403, 6.602, 11.152], [0.806, 6.536, 9.436], [9.144, 1.386, 9.828], [5.182, 8.363, 14.828], [2.331, 9.996, 11.3], [7.872, 6.982, 7.349], [10.147, 10.115, 5.247], [5.003, 0.852, 5.012], [6.604, 9.391, 11.542], [10.464, 7.932, 9.298], [0.218, 3.897, 7.267], [6.237, 2.436, 10.724], [1.599, 3.441, 11.959], [9.927, 5.966, 5.832], [1.153, 6.205, 7.83], [6.294, 3.911, 11.448], [7.592, 0.254, 5.021], [0.905, 0.781, 13.812], [3.555, 4.084, 7.775], [7.62, 1.665, 10.322], [0.749, 8.764, 14.964], [4.546, 5.621, 12.561], [1.18, 2.33, 10.894], [6.264, 4.364, 6.016], [5.398, 5.302, 11.252], [9.784, 10.408, 9.482], [10.094, 5.674, 10.235], [4.898, 4.13, 8.689], [10.09, 1.952, 11.015], [6.743, 2.852, 5.567], [3.355, 4.049, 6.15], [8.825, 6.531, 14.757], [0.94, 9.397, 7.4], [4.732, 4.597, 5.461], [8.635, 9.6, 5.549], [7.48, 8.412, 9.436], [5.469, 9.516, 21.714], [8.178, 9.824, 15.49], [5.569, 9.94, 15.121], [1.466, 4.861, 14.314], [5.253, 2.462, 18.818], [8.238, 0.769, 23.474], [2.94, 9.514, 21.508], [1.698, 2.516, 23.096], [8.237, 7.772, 23.486], [1.5, 7.499, 19.598], [8.237, 4.265, 23.48], [5.794, 4.27, 23.522], [10.997, 9.479, 19.414], [5.794, 7.764, 23.525], [5.473, 2.518, 21.709], [6.868, 7.702, 19.633], [7.215, 8.889, 17.522], [9.364, 4.637, 19.835], [10.829, 2.56, 18.545], [6.851, 3.695, 19.054], [6.943, 2.517, 23.103], [10.716, 9.515, 21.717], [1.584, 2.656, 13.932], [3.283, 2.338, 17.979], [3.475, 9.793, 19.329], [5.796, 0.768, 23.525], [8.189, 6.025, 21.525], [6.941, 9.516, 23.106], [8.126, 1.845, 16.675], [8.658, 6.334, 18.006], [7.611, 9.961, 13.68], [1.692, 6.017, 23.099], [1.964, 2.65, 19.424], [6.684, 0.231, 16.747], [9.488, 0.451, 19.967], [4.355, 7.766, 21.994], [6.937, 6.017, 23.106], [1.674, 4.89, 18.994], [6.997, 0.744, 18.794], [9.602, 7.768, 22.007], [3.565, 7.958, 14.63], [8.187, 9.518, 21.521], [7.446, 5.68, 19.454], [5.472, 6.018, 21.706], [11.05, 4.27, 23.527], [4.064, 4.05, 19.842], [2.991, 7.77, 23.472], [11.196, 7.189, 17.006], [10.718, 6.02, 21.713], [3.335, 6.012, 19.298], [8.01, 9.422, 19.364], [4.503, 0.913, 19.917], [4.358, 4.268, 21.991], [9.625, 9.48, 18.01], [1.818, 0.554, 19.763], [2.944, 2.519, 21.508], [1.686, 2.327, 15.949], [2.991, 4.263, 23.465], [5.539, 7.745, 17.944], [4.36, 0.767, 21.991], [9.606, 4.268, 22.006], [11.051, 0.768, 23.525], [10.72, 2.52, 21.713], [1.696, 9.514, 23.098], [9.563, 7.924, 19.956], [9.608, 0.768, 22.003], [2.991, 0.764, 23.462], [1.97, 9.4, 17.945], [10.61, 6.203, 18.899], [2.942, 6.023, 21.512], [11.049, 7.765, 23.53], [8.193, 2.522, 21.519], [9.493, 4.282, 15.898], [3.364, 7.182, 17.371], [10.083, 5.062, 14.284], [2.88, 10.207, 15.865], [8.321, 2.803, 15.064], [6.996, 3.997, 14.82], [8.709, 5.14, 12.586], [3.543, 2.141, 14.296], [2.214, 8.351, 16.353], [4.177, 7.901, 19.823], [5.311, 1.786, 16.836], [3.337, 1.508, 16.042], [6.267, 8.103, 13.614], [4.804, 9.669, 17.844], [9.106, 7.999, 16.387], [1.855, 9.613, 9.814], [9.47, 9.619, 13.155], [8.765, 2.404, 18.958], [9.919, 3.147, 13.82], [5.783, 7.294, 15.927], [2.455, 6.576, 12.644], [2.149, 1.086, 11.36], [6.913, 5.953, 13.847], [5.396, 5.864, 18.608]]}, "notes_on_the_results": {"known_limit": "Where our DFT code holds a lanthanide's 4f shell in the core, it uses pslibrary's PAW files with an added f projector. That projector was set by agreement with VASP, so a repeat in VASP isn't wholly independent. "}, "run_times": ["melt and quench of 2 cells with the learned potential PET-MAD, 64 runs (168 atoms): 2,110 to 5,756 s each on 4 vCPUs (AMD EPYC, Intel Xeon).", "r²SCAN relaxation in our DFT code, 128 runs (168 atoms): 141 to 1,227 s each on 16 vCPUs (AMD EPYC, Intel Xeon).", "HSE06 single point in our DFT code, 4 runs (168 atoms): 643 to 1,823 s each on 16 vCPUs (AMD EPYC, Intel Xeon)."]}